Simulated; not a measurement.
{"formula": "C16H12N2O8Zn", "space_group": "Fdd2", "property": "Bader charges", "method": {"name": "r²SCAN+rVV10, with Bader's analysis of the density", "program": "our DFT code", "known_error": "In our tests on over 100 crystals, our DFT code's and VASP's mean charges of an element differed by 0.01 e in the median, and by about 0.3 e at most, in perchlorates, where our DFT code's match a calculation with all the electrons."}, "notes": ["Sites are numbered by element in the order of the structure's list, and are given only where an element's atoms differ by 0.05 e or more.", "A Bader charge is not an oxidation state: in a salt it's usually smaller, and in an alloy it also counts how the atoms share the space.", "Our own script averages the atoms' charges, and gives any maximum of the density on a bond between two like atoms of a non-metal or metalloid to those atoms.", "The remaining notes are on the crystal's structure and ground state.", "The gap in r²SCAN+rVV10 is typically 20 to 30% too narrow, by our tests."], "structure": {"cell": {"a": 12.28, "b": 34.5, "c": 7.14}, "sites": [["N", "16b", 0.0591, 0.1738, 0.0018], ["H", "16b", -0.0035, 0.2685, 0.4813], ["H", "16b", 0.0047, 0.2111, 0.211], ["H", "16b", 0.0391, 0.1515, 0.2687], ["H", "16b", 0.0765, 0.069, 0.8217], ["H", "16b", 0.0879, 0.125, 0.6005], ["H", "16b", 0.1289, 0.2256, 0.1019], ["Zn", "8a", 0, 0, 0.3109], ["C", "16b", 0.0481, 0.2134, 0.0792], ["C", "16b", 0.0536, 0.074, 0.2046], ["C", "16b", 0.0513, 0.144, 0.1229], ["C", "16b", 0.0585, 0.106, 0.0623], ["C", "16b", 0.0715, 0.0986, 0.8718], ["C", "16b", 0.0736, 0.1672, 0.8162], ["C", "16b", 0.079, 0.1295, 0.7496], ["C", "16b", 0.0895, 0.1999, 0.6778], ["O", "16b", 0.0464, 0.0399, 0.1346], ["O", "16b", 0.0531, 0.1949, 0.5188], ["O", "16b", 0.0581, 0.0822, 0.373], ["O", "16b", 0.1048, 0.4784, 0.9877]], "relaxed_in": "r²SCAN+rVV10", "starting_structure": "a measured one from the Crystallography Open Database"}, "values": {"mean_charges_e": {"N": -1.32, "H": 0.13, "Zn": 1.39, "C": 0.6, "O": -1.25}, "charges_of_unlike_sites_e": {"H1": 0.1, "H2": 0.12, "H3": 0.18, "H4": 0.14, "H5": 0.16, "H6": 0.1, "C1": 0.27, "C2": 1.77, "C3": 0.47, "C4": 0.01, "C5": -0.01, "C6": 0.45, "C7": 0.04, "C8": 1.83}, "mean_basin_volumes_Å3": {"N": 10.7, "H": 5.8, "Zn": 10.8, "C": 8.2, "O": 16.9}}, "ground_state": {"method": "r²SCAN+rVV10", "program": "our DFT code", "energy_above_hull_meV_per_atom": 218, "magnetic_order": "none"}, "notes_on_the_results": {"notes": ["The basins leave out 3% of the cell, where the density is under 0.001 electrons per bohr³."]}, "run_times": {"this_property": ["Our DFT code, r²SCAN+rVV10 single point with Bader charges (78 atoms, 64 k-points): 62 s on 16 vCPUs (AMD EPYC)."]}}